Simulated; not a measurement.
{"formula": "Ag2HgGeTe2S2", "space_group": "Fmm2", "property": "quasiparticle band gap", "method": {"name": "G₀W₀ from HSE06, without phonons or spin–orbit coupling", "program": "dft", "known_error": "In our tests on six crystals whose gaps in r²SCAN are too narrow to start from, G₀W₀ from HSE06 without spin–orbit coupling was 0.1 to 0.5 eV wider than the measured gap."}, "notes": ["Spin–orbit coupling on Hg and Te can narrow the gap by tenths of an eV or more where their p or d states form a band edge, above all a degenerate one.", "The DFT code gives the quasiparticle levels, and our own scripts extrapolate them in plane waves and k-points and interpolate them onto a denser mesh of k-points.", "Coordinates of k are in the reciprocal axes of the conventional cell.", "The remaining notes are on the crystal's structure and ground state.", "r²SCAN+rVV10 puts Cu's and Ag's filled d levels too high, so such a compound's gap is typically 0.6 to 1.1 eV too narrow, and can close."], "structure": {"cell": {"a": 8.329, "b": 8.748, "c": 11.895}, "sites": [["Ag", "8b", 0.25, 0.25, 0], ["Hg", "4a", 0, 0, 0.2274], ["Ge", "4a", 0, 0, 0.7073], ["Te", "8c", 0, 0.2281, 0.8454], ["S", "8d", 0.2225, 0, 0.6]], "relaxed_in": "r²SCAN+rVV10", "starting_structure": "a calculated one from the Open Quantum Materials Database"}, "values": {"band_gap_eV": 0.68, "gap_type": "indirect", "valence_top_at": "zone-boundary point k = (1, 0, 0)", "conduction_bottom_at": "Γ", "least_direct_gap_eV": 0.81, "least_direct_gap_at": "Γ", "numerical_error_eV": 0.07, "quasiparticle_weight_at_valence_top": 0.76, "quasiparticle_weight_at_conduction_bottom": 0.78, "gap_between_the_same_states_in_HSE06_eV": 0.4, "gap_between_the_same_states_with_bare_exchange_eV": 5.2, "band_gap_with_spin_orbit_eV": null}, "ground_state": {"method": "r²SCAN+rVV10", "program": "dft", "energy_above_hull_meV_per_atom": 71, "band_gap_eV": 0.0, "band_gap_with_spin_orbit_eV": 0.0, "magnetic_order": "none"}, "notes_on_the_results": {"notes": ["On 64 k-points, with the screening and the empty bands cut off at 100 eV, G₀W₀'s gap is an unconverged 0.61 eV. Extrapolating the mesh, from 32 and 64 points, changes that by +0.06 eV. Extrapolating the basis, by runs with harder PAW files and cutoffs of up to 260 eV on a coarser mesh, and by a remainder that is fitted to higher cutoffs in small cells, changes it by +0.02 eV. The numerical error is about ±0.07 eV, mostly from the k-mesh.", "The gap with spin–orbit coupling isn't given. The coupling's effect is taken from r²SCAN's band edges, and without a hybrid the crystal has hardly any gap."]}, "run_times": {"this_property": ["G₀W₀@HSE06 quasiparticle energies with their ground state, 5 runs (8 atoms): from 22 s (4 k-points, 587 bands, 105 eV screening cutoff) to 1.9 min (4 k-points, 2,120 bands, 260 eV screening cutoff) on 16 vCPUs, summing to 5.2 min.", "G₀W₀@HSE06 quasiparticle energies with their ground state (8 atoms, 4 k-points, 550 bands, 100 eV screening cutoff): 26 s on 4 vCPUs (AMD EPYC).", "r²SCAN+rVV10 single point with band energies (8 atoms, 200 k-points, bands at 13 k-points): 17 s on 4 vCPUs (AMD EPYC).", "r²SCAN single point, 2 runs (8 atoms): 8 s (45 k-points) and 30 s (432 k-points) on 4 vCPUs (AMD EPYC).", "r²SCAN single point with band energies, 2 runs (8 atoms, 200 k-points): 21 s (bands at 193 k-points) and 31 s (bands at 601 k-points) on 16 vCPUs (AMD EPYC).", "r²SCAN single point with band energies (8 atoms, 200 k-points, bands at 8 k-points): 18 s on 4 vCPUs (AMD EPYC).", "Together these used 1.7 vCPU-hours."]}}